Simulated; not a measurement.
{"formula": "K2Cr2O7", "space_group": "C2/c", "property": "elastic stiffness", "method": {"name": "r²SCAN, from the stresses under strains of about 1% with the atoms relaxed, at 0 K", "program": "dft", "known_error": "In our tests of r²SCAN on semiconductors and insulators without moments, the bulk modulus was typically 6% from the measured one (167 crystals), and the shear modulus 4%, mostly too high (57)."}, "notes": ["The constants are the independent ones, in Voigt's notation, with x along a and y in the plane of a and b.", "The first three moduli are a polycrystal's, as Hill's means of Reuss's and Voigt's bounds, and they give the sound speeds and the Debye temperature. The hydrostatic bulk modulus is a single crystal's, in the limit of zero pressure. The minimum conductivity is Cahill's estimate of what vibrations alone would carry in the same solid fully disordered, at high temperature, and isn't the crystal's.", "An elastically stable crystal can still have unstable vibrations.", "The remaining notes are on the crystal's structure and ground state.", "In a chromate or an alkali metal's vanadate, the gap in r²SCAN can be too wide, as four were by 15 to 23% in our tests."], "values": {"bulk_modulus_GPa": 23.9, "shear_modulus_GPa": 11.1, "young_modulus_GPa": 28.9, "poisson_ratio": 0.3, "elastically_stable": true, "elastic_constants_GPa": {"C11": 47.1, "C12": 11.8, "C13": 14.0, "C22": 43.6, "C23": 12.1, "C33": 50.4, "C44": 6.8, "C55": 12.6, "C66": 8.5, "C15": -3.4, "C25": -4.8, "C35": 5.1, "C46": -2.5}, "density_g_per_cm3": 2.75, "hydrostatic_bulk_modulus_GPa": 23.8, "bulk_modulus_bounds_GPa": [23.8, 24.1], "shear_modulus_bounds_GPa": [9.7, 12.5], "universal_anisotropy_index": 1.4, "bulk_over_shear_modulus": 2.16, "young_moduli_along_x_y_z_GPa": [40.3, 36.8, 40.4], "linear_compressibilities_along_x_y_z_per_TPa": [14.1, 16.6, 11.4], "longitudinal_sound_speed_km_per_s": 3.75, "transverse_sound_speed_km_per_s": 2.01, "mean_sound_speed_km_per_s": 2.24, "debye_temperature_K": 264, "minimum_lattice_thermal_conductivity_W_per_m_K": 0.68}, "measured": ["Measured on K2Cr2O7 (lopezite, P-1): density 2.69 g/cm³ (synthetic).", "Measured on K2Cr2O7 (P-1): density 2680 kg/m³, or 2.68 g/cm³ (298 K).", "Measured on K2Cr2O7 (triclinic, P-1): density 2.69 g/cm³."], "structure": {"cell": {"a": 12.976, "b": 7.369, "c": 7.426, "beta": 91.89}, "sites": [["K", "8f", 0.146, 0.1447, 0.3624], ["Cr", "8f", 0.1033, 0.3264, 0.8684], ["O", "4e", 0, 0.5664, 0.25], ["O", "8f", 0.059, 0.1952, 0.022], ["O", "8f", 0.165, 0.2034, 0.7285], ["O", "8f", 0.1774, 0.5203, 0.4541]], "relaxed_in": "r²SCAN", "starting_structure": "a measured one from the Crystallography Open Database"}, "ground_state": {"method": "r²SCAN", "program": "dft", "energy_above_hull_meV_per_atom": 0, "magnetic_order": "none"}, "run_times": {"this_property": ["r²SCAN relaxation in a fixed cell for the elastic constants, 6 runs (22 atoms, 60 k-points): from 35 s to 2.5 min (both of those: 5 steps) on 4 vCPUs, summing to 7.5 min.", "r²SCAN relaxation in a fixed cell for the elastic constants, 2 runs (22 atoms, 60 k-points): 3 s (5 steps) and 5 s (7 steps) on one H100 GPU.", "r²SCAN relaxation in a fixed cell for the elastic constants (22 atoms, 60 k-points, 6 steps): 19 s on 16 vCPUs (AMD EPYC).", "Together these used 35 vCPU-minutes and 8 s of an H100."]}}